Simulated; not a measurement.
{"formula": "Cu2HgSiSe2S2", "space_group": "Fmm2", "property": "point defect", "of": {"defect": "Cu vacancy"}, "method": {"name": "r²SCAN supercell at one k-point, searched from several starting structures in PBEsol, corrected for its size, and set against HSE06's band edges", "program": "VASP 6.6.1, with our DFT code for the band edges and the permittivity, and pydefect 0.10.1 for the correction"}, "notes": ["The remaining notes are on the crystal's structure and ground state.", "r²SCAN puts Cu's and Ag's filled d levels too high, so such a compound's gap is typically 0.6 to 1.1 eV too narrow, and can close."], "caution": "Some of these results are doubtful; see the notes after them.", "values": {"host_band_gap_eV": 1.32, "stable_charges": [0, -1], "transition_levels": [{"charges": "0/-1", "above_valence_band_eV": 0.04, "below_conduction_band_eV": 1.28, "kind": "shallow acceptor"}], "formation_energy_with_fermi_level_at_valence_band_top_eV": {"0": 0.98, "-1": 1.02}, "formation_energy_with_fermi_level_in_mid_gap_eV": 0.36, "growth_for_these_energies": {"favours_the_defect": "most", "chemical_potentials_from_elements_at_0_K_eV": {"Cu": -0.09}, "in_equilibrium_with": ["the phases into which the crystal would decompose, in its place", "elemental Hg", "solid Hg₂SiSe₄ (structure by analogy)", "solid Cu₂HgSiSe₄ from the Materials Project"]}}, "structure": {"cell": {"a": 7.92, "b": 7.962, "c": 10.574}, "sites": [["Cu", "8b", 0.25, 0.25, 0], ["Hg", "4a", 0, 0, 0.2376], ["Si", "4a", 0, 0, 0.7272], ["Se", "8c", 0, 0.2195, 0.8681], ["S", "8d", 0.2167, 0, 0.6043]], "relaxed_in": "r²SCAN", "starting_structure": "a calculated one from the Open Quantum Materials Database"}, "ground_state": {"method": "r²SCAN", "program": "our DFT code", "energy_above_hull_meV_per_atom": 23, "magnetic_order": "none"}, "notes_on_the_results": {"notes": ["Charges from +1 to −1 were calculated, in a supercell of 48 atoms whose images lie 10.3 Å apart. There, at one mean-value k-point, away from Γ, VASP relaxed six defect structures with PBEsol, and then, with r²SCAN, the best at each charge that the defect held. A relaxation stops, often at its first step in the second functional, once it is predicted to gain under 4 meV more in the first or 8 meV in the second, and that gain is counted. One that runs out of steps may have up to 50 meV left. The size correction (after Kumagai and Oba) uses a static permittivity of 10.9 to 17.2 by axis, from our DFT code's perturbation theory with r²SCAN. That functional gives this crystal a direct gap of only 0.53 eV, so the permittivity is a rough one, from a coarse k-mesh that avoids the points of high symmetry.", "Aligned by the mean electrostatic potential, HSE06's valence-band top lies 0.66 eV below r²SCAN's, and its conduction-band bottom 0.12 eV above r²SCAN's, whose gap is 0.54 eV with the supercell's settings. These values leave out spin–orbit coupling, which hardly changes the ground state's gap. Unless it is said below, a deep level stays put while those edges move, so its depth changes by that edge's shift.", "The level (0/−1) is shallow: no deeper state of its hole was found by a search that began in PBEsol, and a hydrogen-like model with a calculated band mass of 0.54 free-electron masses binds it by roughly 0.038 eV.", "At a charge of −1, its 2 nearest S (at first 2.29 Å away) move by under 0.05 Å on average, and its 2 nearest Se (at first 2.43 Å away) move about 0.1 Å inwards.", "These energies put the crystal 23 meV per atom above its competing phases of other formulas, which is within the functional's error, so it is taken as level with them, which narrows the chemical potentials' range or fixes them.", "With the Fermi level less than 0.29 eV below the conduction-band bottom its energy is below zero, so it would form until it had pushed the Fermi level back."], "on_the_method": {"known_error": "This sort of defect wasn't checked systematically, but donors' levels deeper than 0.1 eV were 0.4 eV from measured ones on average, and anion vacancies' 0.6 eV; formation energies were 0.5 eV off for Schottky and Frenkel pairs, nearly all in halides, and a like calculation of neutral oxygen vacancies was 0.8 eV off."}}, "run_times": {"this_property": ["Our DFT code, r²SCAN single point (8 atoms, 4×4×4 k-mesh): 5 s on 4 vCPUs (AMD EPYC).", "Our DFT code, HSE06 single point with band energies (8 atoms, 5×5×5 k-mesh, bands at 2 k-points): 83 s on 16 vCPUs (AMD EPYC).", "Our DFT code, r²SCAN single point with band energies (8 atoms, 5×5×5 k-mesh, bands at 4 k-points): 11 s on 4 vCPUs (AMD EPYC).", "Our DFT code, r²SCAN DFPT permittivity and Born charges with their ground state (8 atoms, 4×4×4 k-mesh): 7.1 min on 4 vCPUs (AMD EPYC).", "Our DFT code, r²SCAN DFPT Γ-point phonons with their ground state (8 atoms, 4×4×4 k-mesh): 27 s on 16 vCPUs (AMD EPYC).", "pydefect, finite-size charge corrections, 5 runs: 2 s each on 4 vCPUs (AMD EPYC), summing to 10 s.", "Its runs, timed or not, include those on the perfect crystal, and any on an element, but not those behind its hull of competing phases."]}}